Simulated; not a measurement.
{"formula": "Ca3IrN3", "space_group": "Cmcm", "property": "optical response and colour of a metal", "method": {"name": "r²SCAN", "program": "dft", "known_error": "In our tests on 21 metals, its reflectance near 633 nm missed the measured one by 4 percentage points in the median, but by 19 to 28 in copper, TiN and AuAl₂, and in an earlier test by 38 in VN."}, "notes": ["The spectrum is that of independent particles, without local fields or spin–orbit coupling. The free electrons' damping isn't calculated, but taken as 0.1 eV. The transitions between bands are smeared by 0.1 eV, and their lifetimes, which would smooth peaks and dips, are left out.", "A reflectance is a flat surface's at normal incidence, and the colour is that of its mirror reflection in daylight. They and ε are means over polarisations. The film is free-standing and has that mean ε, and the sunlight is AM1.5G. The sphere is far smaller than the wavelength, and a value for a range is a mean over photon energy. The dip is the lowest clear local minimum from 390 to 750 nm, and its place is only rough.", "The lowest plasmon is taken as the first energy at which ε₁ rises through zero with an ε₂ under 2, or under 5 if that zero is sharp. The strongest peak of energy loss can lie far higher."], "values": {"unscreened_plasma_energy_of_free_electrons_eV": 1.51, "least_unscreened_plasma_energy_over_polarisations_eV": 0.69, "polarisation_of_plasmon_and_onset": "along a", "lowest_plasmon_eV": 5.18, "interband_onset_eV": null, "reflectance_percent": {"450 nm": 23, "550 nm": 16, "633 nm": 22, "650 nm": 24}, "permittivity_at_633_nm": {"ε1": 3.1, "ε2": 3.6}, "dip_in_reflectance": {"wavelength_nm": 550, "reflectance_percent": 16}, "interband_ε2": {"0.5 eV": 4.0, "0.75 eV": 5.9, "1 eV": 4.2, "1.25 eV": 4.8, "1.5 eV": 7.1, "2 eV": 3.1, "3 eV": 3.0, "5 eV": 4.5}, "colour_CIELAB": {"L*": 49, "a*": 8, "b*": -9, "C*": 13}, "sunlight_absorbed_by_an_opaque_piece_percent": 75, "daylight_through_a_10_nm_film_percent": 79, "width_of_hyperbolic_range_eV": 0.21, "absorption_of_a_small_sphere_in_water_um2_per_um3": {"400 to 700 nm": 6.7, "700 to 1350 nm": 5.8}, "mean_interband_ε2_from_800_to_2500_nm": 5.2}, "structure": {"cell": {"a": 8.499, "b": 10.345, "c": 4.948}, "sites": [["Ca", "4c", 0, 0.1067, 0.25], ["Ca", "8g", 0.2136, 0.3841, 0.25], ["Ir", "4c", 0, 0.6953, 0.25], ["N", "4c", 0, 0.8798, 0.25], ["N", "8g", 0.2061, 0.6213, 0.25]], "relaxed_in": "r²SCAN", "starting_structure": "a calculated one from the Open Quantum Materials Database"}, "ground_state": {"method": "r²SCAN", "program": "dft", "energy_above_hull_meV_per_atom": 0, "magnetic_order": "none"}, "notes_on_the_results": {"notes": ["The free electrons' plasma energy is 1.51 eV (1.8 along a, 0.7 along b and 1.8 along c). The plasmon is given for light polarised along a, where the crystal conducts best. That polarisation's ε₁ first rises through zero at 0.55 eV, but with an ε₂ of 6.4 that is too damped to count as a plasmon. The lowest zero that is sharp, or has little loss, is the plasmon at 5.18 eV. By axis, the lowest plasmons are: 5.18 eV (a zero at 0.55 eV is too damped) along a, none under 8 eV (a zero at 0.13 eV is too damped) along b and none under 8 eV (a zero at 0.74 eV is too damped) along c.", "Up to 8 eV, the mean ε₂ of the transitions between bands has local peaks of 6.6 at 0.8 eV, 7.3 at 1.6 eV, 11 at 3.9 eV and 6.4 at 6.9 eV. For light polarised along a, the ε₂ of the transitions between bands is already over 1 at 0.3 eV, the lowest energy that is looked at, so no onset is given. A clear window, in which it stays under 1 just above the plasmon, is looked for only where the plasmon lies under 5 eV.", "At 633 nm, by axis, ε is 4.0 + 4.5i along a, 0.76 + 5.3i along b and 4.6 + 1.1i along c. Depending on the polarisation, it reflects 22% along a, 29% along b and 14% along c, a contrast of 15 points.", "Between 0.5 and 5 eV, a small sphere of it in water absorbs with its most prominent peak at 1.94 eV, where its cross-section for each volume is 13 μm² per μm³ and ε is 0.61 + 5.8i for the polarisation that absorbs most. By 5 eV that cross-section has risen further, to 61. The sphere's plasmon needs ε₁ near −3.5 and a small ε₂.", "From 0.3 eV, the lowest energy that is looked at, to 0.51 eV the crystal is hyperbolic: ε₁ is negative for one polarisation and positive for another, and in both larger in size than ε₂. The loss matters least at 0.30 eV, where ε is −26 + 16i along a, 13 + 6.8i along b and −32 + 14i along c. Its upper end is set by the negative ε₁, and just beyond it ε is −5.1 + 5.3i along c."]}, "run_times": {"this_property": ["r²SCAN single point with independent-particle optics (14 atoms, 288 k-points, 106 empty bands): 60 min on 4 vCPUs (AMD EPYC)."]}}